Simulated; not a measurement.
{"formula": "KNaTl2Cl8", "space_group": "I-4", "property": "electric field gradients and quadrupole couplings", "method": {"name": "r²SCAN+rVV10", "program": "dft", "known_error": "In our tests on 74 crystals, 83 quadrupole couplings of various elements lay typically 10% from the measured ones, and within 25% four times in five, though small ones can be far off."}, "notes": ["The gradients are for atoms at rest. Vzz is the tensor's principal value of largest size. A coupling is the size of eQVzz/h, for the isotope's tabulated quadrupole moment Q (Stone, IAEA, INDC(NDS)-0833, 2021). A site's number counts its element's sites in the structure's order.", "Spin–orbit coupling is left out, which can move the gradients at and beside Tl. In our tests it moved some heavy elements' by next to nothing, and Bi's in Bi₂Se₃ by over half.", "We haven't compared a gradient at Tl1 and Tl2 with measurement, so the known error doesn't cover it.", "The remaining notes are on the crystal's structure and ground state.", "The gap of a halide in r²SCAN+rVV10 is typically 25 to 35% too narrow, by our tests."], "structure": {"cell": {"a": 6.716, "c": 14.712}, "sites": [["K", "2a", 0, 0, 0], ["Na", "2c", 0, 0.5, 0.25], ["Tl", "2b", 0, 0, 0.5], ["Tl", "2d", 0, 0.5, 0.75], ["Cl", "8g", 0.1734, 0.2526, 0.4081], ["Cl", "8g", 0.1854, 0.7583, 0.834]], "relaxed_in": "r²SCAN+rVV10", "starting_structure": "a calculated one from the Alexandria database"}, "values": {"sites": {"K": {"Vzz_1e21_V_per_m2": 0.051, "asymmetry": 0.0, "isotope": "39K", "quadrupole_coupling_size_MHz": 0.075, "highest_NQR_line_MHz": 0.038}, "Na": {"Vzz_1e21_V_per_m2": 0.167, "asymmetry": 0.0, "isotope": "23Na", "quadrupole_coupling_size_MHz": 0.419, "highest_NQR_line_MHz": 0.21}, "Tl1": {"Vzz_1e21_V_per_m2": 5.01, "asymmetry": 0.0}, "Tl2": {"Vzz_1e21_V_per_m2": 13.7, "asymmetry": 0.0}, "Cl1": {"Vzz_1e21_V_per_m2": 20.4, "asymmetry": 0.02, "Vzz_axis": "towards a neighbouring Tl", "isotope": "35Cl", "quadrupole_coupling_size_MHz": 40.3, "highest_NQR_line_MHz": 20.2}, "Cl2": {"Vzz_1e21_V_per_m2": 20.3, "asymmetry": 0.11, "Vzz_axis": "towards a neighbouring Tl", "isotope": "35Cl", "quadrupole_coupling_size_MHz": 40.1, "highest_NQR_line_MHz": 20.1}}}, "ground_state": {"method": "r²SCAN+rVV10", "program": "dft", "energy_above_hull_meV_per_atom": 12, "magnetic_order": "none"}, "notes_on_the_results": {"notes": ["By Löwdin's projections, Cl1's p orbital along the axis of Vzz holds 1.60 electrons, and the two across it 1.93 each on average; Cl2's p orbital along the axis of Vzz holds 1.60 electrons, and the two across it 1.93 each on average. These counts move charge from anions to cations, so they compare only between sites with like neighbours, and to about 0.03 electron. In our tests such counts followed large changes of a gradient, but not always those of about 10%."]}, "run_times": {"this_property": ["r²SCAN+rVV10 single point with electric field gradients (12 atoms, 128 k-points): 43 s on 4 vCPUs (Intel Xeon).", "r²SCAN+rVV10 single point (12 atoms, 128 k-points): 70 s on 4 vCPUs (Intel Xeon).", "Together these used 7.5 vCPU-minutes."]}}